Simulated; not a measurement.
{"formula": "Zr3Al3C", "space_group": "Fd-3m", "property": "electric field gradients and quadrupole couplings", "method": {"name": "r²SCAN", "program": "dft", "known_error": "In our tests on 74 crystals, 83 quadrupole couplings of various elements lay typically 10% from the measured ones, and within 25% four times in five, though small ones can be far off."}, "notes": ["The gradients are for atoms at rest. Vzz is the tensor's principal value of largest size. A coupling is the size of eQVzz/h, for the isotope's tabulated quadrupole moment Q (Stone, IAEA, INDC(NDS)-0833, 2021). A site's number counts its element's sites in the structure's order."], "caution": "Some of these results are doubtful; see the notes after them.", "structure": {"origin_choice": 2, "cell": {"a": 12.393}, "sites": [["Zr", "48f", 0.4398, 0.125, 0.125], ["Al", "16c", 0, 0, 0], ["Al", "32e", 0.2095, 0.2095, 0.2095], ["C", "16d", 0.5, 0.5, 0.5]], "relaxed_in": "r²SCAN", "starting_structure": "a calculated one from the Alexandria database"}, "values": {"sites": {"Zr": {"Vzz_1e21_V_per_m2": -16.6, "asymmetry": 0.06, "isotope": "91Zr", "quadrupole_coupling_size_MHz": 70.8, "highest_NQR_line_MHz": 21.2}, "Al1": {"Vzz_1e21_V_per_m2": 0.8, "asymmetry": 0.0, "Vzz_axis": "along ⟨111⟩", "isotope": "27Al", "quadrupole_coupling_size_MHz": 2.83, "highest_NQR_line_MHz": 0.85}, "Al2": {"Vzz_1e21_V_per_m2": 0.25, "asymmetry": 0.0, "Vzz_axis": "along ⟨111⟩", "isotope": "27Al", "quadrupole_coupling_size_MHz": 0.89, "highest_NQR_line_MHz": 0.267}, "C": {"Vzz_1e21_V_per_m2": -0.46, "asymmetry": 0.0}}}, "ground_state": {"method": "r²SCAN", "program": "dft", "energy_above_hull_meV_per_atom": 79, "magnetic_order": "none"}, "notes_on_the_results": {"notes": ["By Löwdin's projections, Al1's p orbital along the axis of Vzz holds 0.70 electrons, and the two across it 0.83 each on average; Al2's p orbital along the axis of Vzz holds 0.77 electrons, and the two across it 0.79 each on average. These counts move charge from anions to cations, so they compare only between sites with like neighbours, and to about 0.03 electron. In our tests an imbalance of under 0.2 electron followed the gradient poorly.", "At Zr and C, a coarser mesh of k-points may change the gradient by up to a quarter, or by 0.04 × 10²¹ V/m² where it is small."]}, "run_times": {"this_property": ["r²SCAN single point with electric field gradients (28 atoms, 6×6×6 k-mesh): 10 s on 16 vCPUs (AMD EPYC).", "r²SCAN single point with electric field gradients (28 atoms, 5×5×5 k-mesh): 13 s on 4 vCPUs (AMD EPYC).", "r²SCAN single point (28 atoms, 6×6×6 k-mesh): 11 s on 16 vCPUs (AMD EPYC).", "Together these used 6.5 vCPU-minutes."]}}